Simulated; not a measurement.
{"fragment": "CH3NCH2", "formula": "C2H5N", "face": "Rh(111)", "about": "Part of a network of reactions for the thermal atomic layer deposition of Rh on itself. The slab was cut from the crystal at rev-vdW-DF2's lattice (a = 3.811 Å), and is 6.6 Å thick, with its lowest 50% of atoms held. In rev-vdW-DF2's tests of this slab with Cl, CO and an adatom, a finer k-mesh than the energies' moved an energy of adsorption by up to 0.01 eV (0.6%), a wider cell (where the site was the same) by 0.04 eV (2.1%), and more held layers by 0.06 eV (3.0%), where the percentages are of those energies' mean size. The clean slab has no moment in rev-vdW-DF2, but r²SCAN+rVV10 has a magnetic state that is 3 meV an atom lower, which isn't used.", "method": "Plane-wave PAW DFT. rev-vdW-DF2 made the structures and vibrations, from starts that learned potentials proposed, and r²SCAN+rVV10, optB88-vdW and RPBE are single points on those structures. optB88-vdW is close kin to rev-vdW-DF2, so their agreement shows little, and RPBE has no dispersion, so it binds large fragments too weakly. A star marks what is adsorbed. Each fragment is alone in its cell on a clean face, where a film that grows is crowded and rough. Energies are electronic, with no zero-point energy unless they say so. The slab is Rh64, with its lowest 32 atoms held, in a cell of 1.01 nm² by 22.5 Å, with a dipole correction. Its k-mesh is 2×2 shifted for structures and 3×3 shifted for energies, which are extrapolated from a Gaussian smearing of 0.2 eV. Each energy had a search for lower electronic states. rev-vdW-DF2's also tested for a magnet, and the other methods have spin only where it found one. Free molecules and solids were relaxed in rev-vdW-DF2 too, in cells and meshes of their own, and each method has one cutoff for them and the slab. Atoms count as bonded within 1.22 times the sum of their covalent radii plus 0.1 Å, and hollows of different stacking aren't told apart. Wavenumbers are with the slab held still, so by the reduced mass the stretch of a bond to one of its atoms is too low, by up to about half where that atom is much the lighter.", "search": "The learned potential PET-MAD relaxed 112 starts, which were made by docking it at random sites. It then tried 64 changes to the lowest. Another learned potential relaxed 144 more starts. DFT relaxed 2 of the proposed structures.", "known_errors": ["Against 9 binding energies of H, O and small molecules on Ru, Rh and Ir, derived from measurements, the mean absolute error was 0.33 eV (29% of the mean size) in rev-vdW-DF2, 0.49 (43%) in r²SCAN+rVV10, 0.33 (29%) in optB88-vdW and 0.29 (25%) in RPBE. In rev-vdW-DF2, all of them were too strong. RPBE's error is mostly that of NH₃ and two alkanes, which it binds too weakly or not at all. In rev-vdW-DF2, 7 differences between them of over 0.2 eV (0.61 on average) were 25% off, and 100% had the right sign. So rev-vdW-DF2 missed our pass mark (0.2 eV and 25%, with differences under 50% off and 85% right in sign). Trends between faces are barely tested. No measured case had a halogen, a precursor or a large ligand, or was on Mo or a compound.", "A random 75 early fragments were searched again, about three times as hard and from another seed. In rev-vdW-DF2 that found a state over 0.1 eV lower (3% of a mean formation energy) in 6 of them, by at most 0.8 eV. The larger ones among them had had about 50 to 65 starts on PET-MAD, where later ones have 112."], "adsorption_energy_eV": {"reaction": "CH3NCH2(g) → CH3NCH2*", "rev-vdW-DF2": -1.77, "r²SCAN+rVV10": -2.03, "optB88-vdW": -1.73, "RPBE": -0.65, "range": "1.38 eV, 89% of their mean size (0.30 eV without RPBE)", "signs": "agree"}, "formation_energy_eV": {"reaction": "2 CH4(g) + NH3(g) → CH3NCH2* + 3 H2(g)", "rev-vdW-DF2": 1.34, "r²SCAN+rVV10": 1.46, "optB88-vdW": 1.32, "RPBE": 2.66, "range": "1.34 eV, 79% of their mean size (0.14 eV without RPBE)", "signs": "agree"}, "desorption": {"about": "Whole, by detailed balance with an ideal gas, assuming that every collision sticks with no barrier, on 15 sites a nm². It may react sooner. The adsorbate's atoms vibrate harmonically on a rigid slab, with imaginary modes and those under 50 cm⁻¹ raised to that, which understates the entropy of what is loosely bound.", "°C": [200, 300, 400], "rev-vdW-DF2_zero_point_change_on_adsorbing_eV": 0.04, "free_energy_of_adsorption_at_10_Pa_eV": {"rev-vdW-DF2": [-0.4, -0.13, 0.15], "r²SCAN+rVV10": [-0.67, -0.39, -0.11], "optB88-vdW": [-0.36, -0.08, 0.19], "RPBE": [0.71, 0.99, 1.26]}, "log10_rate_constant_per_s": {"rev-vdW-DF2": [-0.2, 2.9, 5.1], "r²SCAN+rVV10": [-3.0, 0.6, 3.2], "optB88-vdW": [0.3, 3.3, 5.5], "RPBE": [11.7, 12.7, 13.5], "range": [14.7, 12.1, 10.3], "range_without_RPBE": [3.3, 2.7, 2.3]}}, "in_rev-vdW-DF2": {"bonded": "C to 1 Rh; N to 2 Rh", "bonds_to_the_slab_Å": {"C1–Rh(s)": [2.07], "N4–Rh(s)": [2.06, 2.07]}, "own_bonds_Å": {"C1–H2": 1.1, "C1–H3": 1.1, "C1–N4": 1.45, "N4–C5": 1.47, "C5–H6": 1.1, "C5–H7": 1.1, "C5–H8": 1.1}, "bader_charge_e": -0.26, "bader_charges_e": {"C1": 0.21, "H2": 0.03, "H3": 0.03, "N4": -0.92, "C5": 0.32, "H6": 0.03, "H7": 0.02, "H8": 0.03}, "work_function_eV": {"clean": 5.43, "with_it": 4.72}, "d_band_centre_of_the_bonded_atoms_when_clean_eV": -1.77, "largest_move_of_a_slab_atom_Å": 0.1, "wavenumbers_cm-1": "130 161 186 229 274 378 409 568 614 893 1022 1049 1065 1110 1154 1373 1396 1399 1417 2884 2892 2949 2967 2973", "poses_and_their_eV_above_it_on_the_structures_mesh": [["C to 1 Rh; N to 2 Rh", 0.0], ["C to 2 Rh; H to 1 Rh; N to 2 Rh", 0.34]], "structure_Å": "C1 0.00 0.00 1.99; H2 0.91 0.31 2.53; H3 -0.91 0.30 2.53; N4 0.00 -1.41 1.67; C5 0.00 -2.33 2.81; H6 0.90 -2.16 3.42; H7 -0.01 -3.37 2.46; H8 -0.90 -2.15 3.43; Rh(s) 0.00 0.79 0.08; Rh(s) -1.32 -1.60 0.10; Rh(s) 1.34 -1.60 0.10"}, "run_times": ["a search for a fragment's poses with the learned potential PET-MAD (72 atoms): 455 s on 16 vCPUs (AMD EPYC).", "relaxations with a learned potential, and not DFT (72 atoms): 25 s on one shared H100.", "rev-vdW-DF2 relaxation of a slab, 3 runs (64 to 72 atoms): 27 to 88 s each on 16 vCPUs (AMD EPYC).", "rev-vdW-DF2 single point on a slab, with a search for lower electronic states, 3 runs (64 to 72 atoms): 21 to 370 s each on 16 vCPUs (AMD EPYC).", "r²SCAN+rVV10 single point on a slab, with a search for lower electronic states, 2 runs (64 to 72 atoms): 103 to 144 s each on 16 vCPUs (AMD EPYC).", "optB88-vdW single point on a slab, with a search for lower electronic states, 2 runs (64 to 72 atoms): 43 s each on 16 vCPUs (AMD EPYC).", "RPBE single point on a slab, with a search for lower electronic states, 2 runs (64 to 72 atoms): 26 to 43 s each on 16 vCPUs (AMD EPYC).", "rev-vdW-DF2 force constants of an adsorbate by finite differences in the DFT code, 2 runs (72 atoms): 447 to 452 s each on 16 vCPUs (AMD EPYC)."]}